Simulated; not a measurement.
{"formula": "Eu2Pt3CuSi4", "space_group": "P-4m2", "property": "electric field gradients and quadrupole couplings", "method": {"name": "r²SCAN", "program": "dft", "known_error": "In our tests on 74 crystals, none a known magnet or with a U, 83 quadrupole couplings lay typically 10% from the measured ones, but small ones can be far off, and in four salts with nearly degenerate d orbitals Fe's Mössbauer splittings were mostly 1.6 to 3 times too large."}, "notes": ["Spin–orbit coupling is left out, which can move the gradients at and beside Eu and Pt. In our tests it moved some heavy elements' by next to nothing, and Bi's in Bi₂Se₃ by over half.", "The gradients are those of the magnetic state, whose order, uneven filling of the orbitals or slight distortion can give a site a gradient or an asymmetry that the structure's symmetry forbids.", "The remaining notes are on the crystal's structure and ground state.", "r²SCAN puts Eu's filled 4f levels too high, which narrows the gap of a compound of divalent Eu or closes it, and its volume can be 5% too small. It also binds trivalent Eu too weakly, by about 0.6 eV for each Eu atom beyond its usual error, in our test against measurement.", "r²SCAN can choose the wrong magnetic order in a metal."], "caution": "Some of these results are doubtful; see the notes after them.", "values": {"sites": null}, "structure": {"cell": {"a": 4.223, "c": 9.845}, "sites": [["Eu", "2g", 0, 0.5, 0.2501], ["Pt", "1a", 0, 0, 0], ["Pt", "2g", 0, 0.5, 0.6234], ["Cu", "1b", 0.5, 0.5, 0], ["Si", "1c", 0.5, 0.5, 0.5], ["Si", "1d", 0, 0, 0.5], ["Si", "2g", 0, 0.5, 0.871]], "relaxed_in": "r²SCAN", "starting_structure": "a guess, made by putting other elements into another crystal's structure, and relaxing or resizing it with learned potentials"}, "ground_state": {"method": "r²SCAN", "program": "dft", "energy_above_hull_meV_per_atom": 0, "magnetic_order": "antiferromagnetic"}, "notes_on_the_results": {"notes": ["The gradients are for atoms at rest. Vzz is the tensor's principal value of largest size, in 10²¹ V/m², and η its asymmetry. A site's number counts its element's sites in the structure's order. None is given as a value, since a gradient at Pt didn't settle.", "The gradient at Pt1 didn't settle, since its Vzz of about −0.37 changes by 0.09 on a coarser mesh of k-points.", "At Pt2, Vzz = −1.25 at right angles to c and η = 0.44. A coarser mesh of k-points changes it by 5%.", "By Löwdin's projections, Pt2's d orbitals hold 8.91 electrons, and dxy + dx²−y² − (dxz + dyz)/2 − dz² is +0.03, with z along the axis of Vzz. These counts move charge from anions to cations, so they compare only between sites with like neighbours, and to about 0.03 electron. A positive imbalance makes Vzz more positive, but uneven p orbitals, which aren't counted, often outweigh it.", "Vzz at other sites: Eu +6.75, Cu +0.35, Si1 −2.44, Si2 −2.38, Si3 −0.42.", "At another element's site that isn't called unsure, a coarser mesh of k-points may change the gradient by up to a quarter, or by 0.04 × 10²¹ V/m² where it is small.", "The remaining notes are on the crystal's structure and ground state.", "Spin–orbit coupling takes the ground state's density of states at the Fermi level from 0.63 to 0.80 per eV per atom. So large a change may come from a sharp peak, and is then unreliable."]}, "run_times": {"this_property": ["r²SCAN single point with electric field gradients, 2 runs (20 atoms, spin-polarised, 800 eV cutoff): 4.7 min (294 k-points) and 14 min (576 k-points) on 16 vCPUs (Intel Xeon).", "r²SCAN single point (20 atoms, 288 k-points, spin-polarised): 3.2 min on 16 vCPUs (Intel Xeon).", "Together these used 5.8 vCPU-hours."]}}